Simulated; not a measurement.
{"conductor": "Ni2Al3 (D513)", "space_group": "P-3m1 (164)", "shape": "a free-standing (11-20) film", "atoms_in_the_bare_cut's_repeat": "Al18Ni12", "nominal_thickness_nm_at_r²SCAN's_lattice": 1.2, "series": ["The (11-20) films of Ni2Al3 (D513)", "Conductors' bare films of about 1.15 nm in thickness"], "about": "The ballistic conductance counts the channels that are open along the current, with the atoms at rest. It's the most that this perfect periodic structure could pass, with ideal contacts, and isn't a resistivity: a real line conducts far less once it's longer than a mean free path, and roughness can scatter its surface's states most.", "method": "Plane-wave PAW DFT in VASP, in r²SCAN, PBEsol and RPBE, at 450 eV, with the datasets Al and Ni, about 15 Å of vacuum and no dipole correction. The structure is r²SCAN's, and in PBEsol and RPBE it's scaled evenly to that method's own bulk volume, without being relaxed again. The self-consistent run, which gives the work function, has a Gaussian smearing of 0.06 eV, and k-points that span 60 Å or more. In its fixed potential we took the bands and their slopes at 140 k-points in r²SCAN. Our own script then continued each level linearly across its cell of that mesh, found the chemical potential at 300 K, and averaged the number of open channels over the electrons' energies. The bulk's values are calculated likewise, along the same direction. The nominal thickness is that of a layer that holds the conductor's atoms at the bulk's mean volume for an atom. The excess energy is at 0 K, over as much of the bulk crystal as its atoms make. 1 fΩ m² is 10⁻¹⁵ Ω m², and one quantum is 77.5 µS.", "structure_found_by": "It's a flat cut through the crystal. It keeps r²SCAN's bulk lattice along its plane, in the shortest repeat. PBEsol relaxed all its atoms, both as cut and from a shaken start with no symmetry. The shaken one ended no lower, to within 9 meV, so r²SCAN then relaxed the other. Longer repeats and other packings weren't searched, so it needn't be the lowest form, and a real film might reconstruct or break up. r²SCAN's relaxation has 0.1 eV of smearing, and k-points that span 40 Å or more. With those it also tried a start with parallel moments and one with mixed signs. No moment of 0.1 μB stayed that lowers the cell by 3 meV, so the final runs start with no spin.", "tests": "Our sums gave free electrons' exact conductance within 1% in one, two and three dimensions, but they can miscount at a node or a small gap, usually upwards, unless the mesh there is very fine. Several metals' bulk conductances are within about 1% of those that a second code, our DFT code, gave by another method, and CoSi's and CuAl2's within 3%. A finer mesh moved most tested bulks' by at most about 1%. In seven films, of Cu, Ru, Mo, NiAl, MoP, CoSi and NbAs, a cutoff of 600 eV, 5 Å more vacuum, denser k-points or a finer mesh for the bands moved r²SCAN's conductance by at most 1.1%, its excess energy by 0.4% and its work function by 0.03 eV (0.7%). ", "lab_check": "The conductance hasn't been checked against measurements. The work functions missed our check, on 24 clean faces of ten elements, in films of 1.5 nm or more, against Derry, Kern and Worth's recommended values (as arXiv:1902.07811 quotes them). On average r²SCAN's were 0.28 eV (5.9%) off, PBEsol's 0.20 eV (4.2%) and RPBE's 0.41 eV (8.7%), mostly too low, where our mark was 5%. Their changes between faces were 38 to 43% off, against a mark of 35%, though about 89% had the right sign.", "results": {"r²SCAN": {"ballistic_conductance_along": {"[0001]": {"in_quanta_of_2e2_over_h_per_nm_of_width": 8.55, "per_area_of_the_cross_section_per_fOhm_m2": 0.552, "the_bulk's_per_fOhm_m2": 0.427, "over_the_bulk's": 1.29, "quanta_with_the_chemical_potential_shifted_by_eV": {"-0.2": 10.2, "-0.1": 9.45, "+0.1": 7.94, "+0.2": 8.1}, "conductivity_over_the_bulk's_if_all_states_had_one_lifetime": 1.05}, "[1-100]": {"in_quanta_of_2e2_over_h_per_nm_of_width": 8.1, "per_area_of_the_cross_section_per_fOhm_m2": 0.523, "the_bulk's_per_fOhm_m2": 0.575, "over_the_bulk's": 0.909, "quanta_with_the_chemical_potential_shifted_by_eV": {"-0.2": 9.24, "-0.1": 8.47, "+0.1": 8.63, "+0.2": 9.4}, "conductivity_over_the_bulk's_if_all_states_had_one_lifetime": 0.598}}, "density_of_states_at_the_chemical_potential_per_eV_and_atom_of_the_conductor": 0.331, "the_bulk's_density_of_states": 0.245, "work_function_eV": 4.8, "excess_energy_eV_per_atom": 0.263, "excess_energy_per_nominal_surface_J_m2": 1.88}, "PBEsol": {"lengths_scaled_by": 1.0001, "ballistic_conductance_along": {"[0001]": {"in_quanta_of_2e2_over_h_per_nm_of_width": 9.11, "per_area_of_the_cross_section_per_fOhm_m2": 0.588, "the_bulk's_per_fOhm_m2": 0.462, "over_the_bulk's": 1.27, "quanta_with_the_chemical_potential_shifted_by_eV": {"-0.2": 10.5, "-0.1": 9.85, "+0.1": 8.58, "+0.2": 8.65}, "conductivity_over_the_bulk's_if_all_states_had_one_lifetime": 1.01}, "[1-100]": {"in_quanta_of_2e2_over_h_per_nm_of_width": 8.83, "per_area_of_the_cross_section_per_fOhm_m2": 0.57, "the_bulk's_per_fOhm_m2": 0.605, "over_the_bulk's": 0.942, "quanta_with_the_chemical_potential_shifted_by_eV": {"-0.2": 9.69, "-0.1": 8.89, "+0.1": 9.11, "+0.2": 9.67}, "conductivity_over_the_bulk's_if_all_states_had_one_lifetime": 0.625}}, "density_of_states_at_the_chemical_potential_per_eV_and_atom_of_the_conductor": 0.385, "the_bulk's_density_of_states": 0.273, "work_function_eV": 4.78, "excess_energy_eV_per_atom": 0.264, "excess_energy_per_nominal_surface_J_m2": 1.88}, "RPBE": {"lengths_scaled_by": 1.017, "ballistic_conductance_along": {"[0001]": {"in_quanta_of_2e2_over_h_per_nm_of_width": 8.82, "per_area_of_the_cross_section_per_fOhm_m2": 0.56, "the_bulk's_per_fOhm_m2": 0.449, "over_the_bulk's": 1.25, "quanta_with_the_chemical_potential_shifted_by_eV": {"-0.2": 10.3, "-0.1": 9.59, "+0.1": 8.35, "+0.2": 8.32}, "conductivity_over_the_bulk's_if_all_states_had_one_lifetime": 0.996}, "[1-100]": {"in_quanta_of_2e2_over_h_per_nm_of_width": 8.38, "per_area_of_the_cross_section_per_fOhm_m2": 0.532, "the_bulk's_per_fOhm_m2": 0.584, "over_the_bulk's": 0.911, "quanta_with_the_chemical_potential_shifted_by_eV": {"-0.2": 9.52, "-0.1": 8.64, "+0.1": 8.91, "+0.2": 9.28}, "conductivity_over_the_bulk's_if_all_states_had_one_lifetime": 0.603}}, "density_of_states_at_the_chemical_potential_per_eV_and_atom_of_the_conductor": 0.393, "the_bulk's_density_of_states": 0.286, "work_function_eV": 4.58, "excess_energy_eV_per_atom": 0.221, "excess_energy_per_nominal_surface_J_m2": 1.52}}, "agreement_on_the_conductance_per_area": {"[0001]": {"range_across_methods_as_percent_of_their_mean": 6, "it_is": "above the bulk's in every method"}, "[1-100]": {"range_across_methods_as_percent_of_their_mean": 9, "it_is": "below the bulk's in every method"}}, "inside_the_film": {"about": "In r²SCAN. The shares of the conductance along [0001] weigh each state by its projections on the atoms' spheres, which favour d orbitals.", "layers": 6, "spacings_of_the_top_layers_in_the_bulk_and_here_A": [[2.0, 1.974], [2.0, 2.004], [2.0, 2.004]], "percent_of_the_conductance_by_layer_from_the_top": [["Al3Ni2", 20.9], ["Al3Ni2", 16.3], ["Al3Ni2", 12.8], ["Al3Ni2", 12.8], ["Al3Ni2", 16.3], ["Al3Ni2", 20.9]]}, "structure_in_r²SCAN": {"repeat_A": [[4.8657, 0.0, 0.0], [0.0, 6.9292, 0.0]], "currents'_directions": {"[0001]": [1.0, 0.0, 0.0], "[1-100]": [0.0, 1.0, 0.0]}, "atoms_A": [["Ni", 4.176, 1.136, 7.565], ["Ni", 0.69, 5.793, 7.565], ["Al", 1.722, 1.118, 7.506], ["Al", 3.144, 5.811, 7.506], ["Al", 0.0, 3.465, 7.462], ["Ni", 4.144, 4.604, 9.51], ["Ni", 0.721, 2.325, 9.51], ["Al", 1.708, 4.621, 9.466], ["Al", 3.158, 2.308, 9.466], ["Al", 0.0, 0.0, 9.518], ["Ni", 4.151, 1.16, 11.501], ["Ni", 0.715, 5.769, 11.501], ["Al", 1.715, 1.16, 11.495], ["Al", 3.151, 5.769, 11.495], ["Al", 0.0, 3.465, 11.499], ["Ni", 4.151, 4.625, 13.499], ["Ni", 0.715, 2.304, 13.499], ["Al", 1.715, 4.625, 13.505], ["Al", 3.151, 2.304, 13.505], ["Al", 0.0, 0.0, 13.501], ["Ni", 4.144, 1.139, 15.49], ["Ni", 0.721, 5.79, 15.49], ["Al", 1.708, 1.156, 15.534], ["Al", 3.158, 5.773, 15.534], ["Al", 0.0, 3.465, 15.482], ["Ni", 4.176, 4.601, 17.435], ["Ni", 0.69, 2.329, 17.435], ["Al", 1.722, 4.583, 17.494], ["Al", 3.144, 2.346, 17.494], ["Al", 0.0, 0.0, 17.538]]}, "run_times": ["r²SCAN relaxation of a bulk crystal, in VASP, 2 runs (5 atoms): 68 to 247 s each on 16 vCPUs (AMD EPYC).", "r²SCAN bands of a bulk crystal, in VASP (5 atoms): 416 s on 32 vCPUs (AMD EPYC).", "PBEsol relaxation of a bulk crystal, in VASP, 2 runs (5 atoms): 26 to 65 s each on 16 vCPUs (Intel Xeon).", "PBEsol bands of a bulk crystal, in VASP (5 atoms): 139 s on 32 vCPUs (AMD EPYC).", "RPBE relaxation of a bulk crystal, in VASP, 2 runs (5 atoms): 31 to 54 s each on 16 vCPUs (AMD EPYC).", "RPBE bands of a bulk crystal, in VASP (5 atoms): 192 s on 32 vCPUs (AMD EPYC).", "PBEsol relaxation of a film, in VASP, 2 runs (30 atoms): 655 to 782 s each on 32 vCPUs (AMD EPYC, Intel Xeon).", "r²SCAN relaxation of a film, in VASP (30 atoms): 1,619 s on 32 vCPUs (AMD EPYC).", "r²SCAN single point of a film, in VASP, 2 runs (30 atoms): 1,746 to 2,722 s each on 32 vCPUs (AMD EPYC).", "r²SCAN bands of a film, in VASP (30 atoms): 6,978 s on 32 vCPUs (AMD EPYC).", "r²SCAN single point of a bulk crystal, in VASP (5 atoms): 814 s on 16 vCPUs (AMD EPYC).", "PBEsol bands of a film, in VASP (30 atoms): 2,545 s on 32 vCPUs (AMD EPYC).", "PBEsol single point of a bulk crystal, in VASP (5 atoms): 214 s on 16 vCPUs (AMD EPYC).", "RPBE bands of a film, in VASP (30 atoms): 3,065 s on 32 vCPUs (AMD EPYC).", "RPBE single point of a bulk crystal, in VASP (5 atoms): 335 s on 16 vCPUs (AMD EPYC)."]}